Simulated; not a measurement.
{"formula": "Y3ZnGa", "space_group": "Cmcm", "property": "plasma frequency and Fermi velocity", "method": {"name": "r²SCAN", "program": "The DFT code and BoltzTraP2 26.3.1", "known_error": "In our tests on 28 metals, its plasma frequencies missed the measured ones by 13% in the median and were mostly too high, most of all in the magnets Fe and FeSn, at 1.7 and 2.6 times the measured."}, "notes": ["BoltzTraP2 interpolated the bands from 2300 irreducible k-points. The sums over the Fermi surface are at 300 K, without spin–orbit coupling, averaged over magnetic domains. The plasma frequency is Drude's, unscreened. All electrons are taken to have one mean free path λ, which isn't calculated. Correlations that make electrons heavier are left out.", "These are the figures of the magnetic order that is given, and can change much with that order."], "caution": "The crystal's structure or ground state is in some doubt; see the notes after the results.", "values": {"plasma_frequency_eV": 1.72, "rms_fermi_velocity_1e5_m_per_s": 2.18, "resistivity_times_mean_free_path_1e-16_ohm_m2": 41.3, "lowest_plasma_frequency_eV": 1.33, "highest_plasma_frequency_eV": 2.13, "resistivity_times_mean_free_path_along_best_axis_1e-16_ohm_m2": 30.4, "resistivity_times_mean_free_path_along_worst_axis_1e-16_ohm_m2": 58.3}, "structure": {"cell": {"a": 5.04, "b": 19.464, "c": 5.079}, "sites": [["Y", "4c", 0, 0.0672, 0.25], ["Y", "4c", 0, 0.2497, 0.25], ["Y", "4c", 0, 0.432, 0.25], ["Zn", "4c", 0, 0.8429, 0.25], ["Ga", "4c", 0, 0.6598, 0.25]], "relaxed_in": "r²SCAN", "starting_structure": "a calculated one from the Alexandria database"}, "ground_state": {"method": "r²SCAN", "program": "dft", "energy_above_hull_meV_per_atom": 54, "magnetic_order": "antiferromagnetic"}, "notes_on_the_results": {"notes": ["The plasma frequency is 2.13 eV along c, 1.62 along a and 1.33 along b, with a root mean square of 1.72. On their own k-mesh, these sums have 0.60 states per eV and atom at the Fermi level.", "The resistivity times λ is 30.4 × 10⁻¹⁶ Ω m² along c, 44.3 along a and 58.3 along b, with a harmonic mean of 41.3.", "The remaining notes are on the crystal's structure and ground state.", "Only some starts reach its moments, and DFT often gives such a metal moments that the real one lacks, so this one's may not be real."]}, "run_times": {"this_property": ["r²SCAN single point with band energies, 13 runs (20 atoms, 192 k-points, spin-polarised): from 59 s (bands at 48 k-points) to 2.7 min (bands at 575 k-points) on 16 vCPUs (AMD EPYC), summing to 26 min.", "BoltzTraP2, band interpolation and Boltzmann transport, 5 runs (20 atoms): from 4 s (18 bands, 48 irreducible k-points) to 40 s (20 bands, 2,300 irreducible k-points) on 4 vCPUs (AMD EPYC), summing to 61 s.", "Together these used 6.9 vCPU-hours."]}}